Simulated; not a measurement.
{"formula": "CaAgAuSi2", "space_group": "I-4m2", "property": "plasma frequency and Fermi velocity", "method": {"name": "r²SCAN", "program": "The DFT code and BoltzTraP2 26.3.1", "known_error": "In our tests on 28 metals, its plasma frequencies missed the measured ones by 13% in the median and were mostly too high, most of all in the magnets Fe and FeSn, at 1.7 and 2.6 times the measured."}, "notes": ["BoltzTraP2 interpolated the bands from 180 irreducible k-points. The sums over the Fermi surface are at 300 K, without spin–orbit coupling. The plasma frequency is Drude's, unscreened. All electrons are taken to have one mean free path λ, which isn't calculated. Correlations that make electrons heavier are left out."], "structure": {"cell": {"a": 4.284, "c": 10.289}, "sites": [["Ca", "2a", 0, 0, 0], ["Ag", "2c", 0, 0.5, 0.25], ["Au", "2d", 0, 0.5, 0.75], ["Si", "4e", 0, 0, 0.3884]], "relaxed_in": "r²SCAN", "starting_structure": "a calculated one from the Open Quantum Materials Database"}, "values": {"plasma_frequency_eV": 5.61, "rms_fermi_velocity_1e5_m_per_s": 9.49, "resistivity_times_mean_free_path_1e-16_ohm_m2": 15.0, "lowest_plasma_frequency_eV": 5.26, "highest_plasma_frequency_eV": 6.25, "resistivity_times_mean_free_path_along_best_axis_1e-16_ohm_m2": 12.4, "resistivity_times_mean_free_path_along_worst_axis_1e-16_ohm_m2": 16.8}, "ground_state": {"method": "r²SCAN", "program": "dft", "energy_above_hull_meV_per_atom": 30, "magnetic_order": "none"}, "notes_on_the_results": {"notes": ["The plasma frequency is 5.26 eV in the ab plane and 6.25 along c, with a root mean square of 5.61. On their own k-mesh, these sums have 0.25 states per eV and atom at the Fermi level.", "The resistivity times λ is 16.8 × 10⁻¹⁶ Ω m² in the ab plane and 12.4 along c, with a harmonic mean of 15.0."]}, "run_times": {"this_property": ["r²SCAN single point with band energies, 3 runs (5 atoms, 512 k-points): from 13 s (bands at 89 k-points) to 23 s (bands at 320 k-points) on 4 vCPUs (AMD EPYC), summing to 56 s.", "BoltzTraP2, band interpolation and Boltzmann transport, 2 runs (5 atoms, 3 bands): 7 s (89 irreducible k-points) and 7 s (180 irreducible k-points) on 4 vCPUs (AMD EPYC).", "Together these used 4.7 vCPU-minutes."]}}